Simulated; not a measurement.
{"material": "BiScO₃/BiAl₀.₅Lu₀.₅O₃ on BiAl₀.₅Lu₀.₅O₃(001)", "family": "junctions of perovskite oxides", "design": {"substrate": "BiAl0.5Lu0.5O3", "face": "001", "first": "BiScO3", "second": "BiAl0.5Lu0.5O3"}, "junction": "BiScO₃/BiAl₀.₅Lu₀.₅O₃ on BiAl₀.₅Lu₀.₅O₃(001)", "structure": "perovskite", "substrate": "BiAl₀.₅Lu₀.₅O₃", "face": "(001)", "method": {"program": "dft", "version": "0.2.0 for most permittivities and relaxations of superlattices", "settings": "PAW at 520 eV. Each layer is relaxed in r²SCAN as a strained bulk crystal. Its band edges are those of a dielectric-dependent hybrid, which is PBE0 with its share of exact exchange set once to the inverse of the layer's electronic permittivity in r²SCAN. r²SCAN adds the shifts from a finer k-mesh and from spin–orbit coupling. The potentials at the atoms of an r²SCAN superlattice line up the two layers, whose middles are held while the interfaces relax, and the barriers are the mean of its two interfaces'."}, "check_against_measurements": {"summary": "The barrier for holes was compared with five measured junctions (Schafranek et al., 2011; Treske et al., 2015; Baniecki et al., 2017; Kim et al., 2019; Hoffmann et al., 2026), which are too few for a verdict. Two of the five are photoemission values that their authors think 0.3 and 0.4 eV too small, and two more junctions were left out since laboratories disagree. Its mean error was 0.58 eV in a value, more than the measured values' mean size of 0.34 eV, and 0.43 eV in a change between two junctions, which beats predicting no change (0.73 eV) only through one of the five. Two barriers calculated as 1.1 eV were measured as 0.16 and 0.30 eV, and one calculated as −0.54 eV as 0.15 eV. HSE06, which hadn't been chosen beforehand, did better on the same five, with 0.37 eV in a value and 0.16 eV in a change. The barrier for electrons did worse than predicting no change, with a mean error of 1.2 eV on six junctions, whose values were derived from valence offsets and gaps, or from tunnelling fits that their authors call underestimates (Kim et al., 2017 and 2019; Cho et al., 2021). Alloys and the gaps are unchecked.", "properties": {"barrier for holes": {"bar": "missed, with too few cases, an error in a change of 0.43 eV, against a bar of 0.35 and 0.73 for predicting no change, and an error in a value of 0.58 eV, against a bar of 0.17", "least_change_taken_as_resolved": "0.75 eV"}}, "failed": {"barrier for electrons": "an error in a change of 0.83 eV, against a bar of 0.13 and 0.27 for predicting no change"}}, "warnings": "An alloy is one small ordered cell, the interfaces are undoped, and the atoms don't vibrate. Whether a layer could be grown, or would relax its strain, separate or take another structure, is untested. Each bulk layer keeps a centre of inversion, so a ferroelectric is calculated unpolarised. The superlattice's free planes can polarise. In five junctions with a titanate, barring their moves in the plane changed the r²SCAN line-up by up to 0.05 eV. Relaxed in the DFT code's r²SCAN, eleven alloys' lattice constants lay from 0.1% below to 0.8% above the interpolated ones, so an alloy's strains can be out by that much. Two B cations in equal amounts are in rock-salt order, whose gap may be far from a random alloy's. The layers share an AO plane at one interface and a BO₂ plane at the other, and the barriers are the mean of the two. Those planes leave no charge even where the cations' valences differ, so any electron gas is left out.", "definitions": "The barrier for electrons is the second layer's conduction edge less the first's, and that for holes is the first's valence edge less the second's. Of the four methods, the last is the result, and the only one that the check against measurements speaks of. The substrate only sets the lattice in the plane. Strain is positive under tension, against a lattice that in an alloy is interpolated linearly between calculated ones.", "barriers_from_the_first_layer_into_the_second_eV": {"r²SCAN": {"electrons": -0.434, "holes": 0.113}, "HSE06": {"electrons": -0.5, "holes": 0.219}, "dielectric-dependent hybrid": {"electrons": -0.422, "holes": 0.259}, "that hybrid with spin–orbit coupling": {"electrons": -0.262, "holes": 0.249}}, "calculated_alignment": "staggered (type II)", "layers": [{"material": "BiScO₃", "is_an_ordered_model_of_an_alloy": false, "strains_along_the_cell_vectors_in_the_plane_percent": [-1.4, -1.4], "principal_strains_in_the_plane_percent": [-1.4, -1.4], "strain_along_the_growth_percent": 1.13, "mean_bonds_A": {"Sc–O": 2.108}, "mean_B_O_B_angles_degrees": {"in the plane": 143.2, "across the plane": 144.5}, "electronic_permittivity_r2scan": 6.05, "share_of_exact_exchange": 0.165, "orbitals_of_the_edges_r2scan": {"valence": {"O 2p": 0.762, "Sc 3d": 0.027, "Bi 6s": 0.19, "Bi 6p": 0.011}, "conduction": {"O 2s": 0.131, "O 2p": 0.112, "Sc 3s": 0.006, "Sc 4s": 0.012, "Sc 3d": 0.227, "Bi 6p": 0.512}}, "gap_eV": {"r²SCAN": 3.298, "HSE06": 3.943, "dielectric-dependent hybrid": 4.044, "that hybrid with spin–orbit coupling": 3.555}, "structure_before_relaxing_A": {"symbols": ["O", "O", "O", "O", "O", "O", "O", "O", "O", "O", "O", "O", "Sc", "Sc", "Sc", "Sc", "Bi", "Bi", "Bi", "Bi"], "cell": [[5.617, 0.0, 0.0], [0.0, 5.617, 0.0], [0.0, 0.0, 8.125656]], "positions": [[1.263825, 1.544675, -0.203136], [4.072325, 1.263825, 0.203136], [1.544675, 4.353175, -0.203136], [4.353175, 4.072325, 0.203136], [0.280858, 0.0, 2.031414], [2.527642, 2.8085, 2.031414], [1.263825, 1.544675, 4.265964], [4.072325, 1.263825, 3.859692], [1.544675, 4.353175, 4.265964], [4.353175, 4.072325, 3.859692], [-0.280858, 0.0, 6.094242], [3.089358, 2.8085, 6.094242], [0.0, 0.0, 0.0], [2.8085, 2.8085, 0.0], [0.0, 0.0, 4.062828], [2.8085, 2.8085, 4.062828], [2.8085, 0.0, 2.031414], [0.0, 2.8085, 2.031414], [2.8085, 0.0, 6.094242], [0.0, 2.8085, 6.094242]]}, "structure_after_relaxing_A": {"symbols": ["O", "O", "O", "O", "O", "O", "O", "O", "O", "O", "O", "O", "Sc", "Sc", "Sc", "Sc", "Bi", "Bi", "Bi", "Bi"], "cell": [[5.617, 0.0, 0.0], [0.0, 5.617, 0.0], [0.0, 0.0, 8.148031]], "positions": [[1.055511, 1.733467, 7.693204], [3.864011, 1.075033, 0.454827], [1.752989, 4.541967, 7.693204], [4.561489, 3.883533, 0.454827], [0.631002, 0.163833, 2.037008], [2.177498, 2.972333, 2.037008], [1.055511, 1.733467, 4.528842], [3.864011, 1.075033, 3.619188], [1.752989, 4.541967, 4.528842], [4.561489, 3.883533, 3.619188], [4.985998, -0.163833, 6.111023], [3.439502, 2.644667, 6.111023], [0.0, 0.0, -0.0], [2.8085, 2.8085, -0.0], [-0.0, 0.0, 4.074015], [2.8085, 2.8085, 4.074015], [2.860075, -0.203656, 2.037008], [-0.051575, 2.604844, 2.037008], [2.756925, 0.203656, 6.111023], [0.051575, 3.012156, 6.111023]]}}, {"material": "BiAl₀.₅Lu₀.₅O₃", "is_an_ordered_model_of_an_alloy": true, "strains_along_the_cell_vectors_in_the_plane_percent": [0.0, 0.0], "principal_strains_in_the_plane_percent": [0.0, 0.0], "strain_along_the_growth_percent": 1.98, "mean_bonds_A": {"Al–O": 1.921, "Lu–O": 2.207}, "mean_B_O_B_angles_degrees": {"in the plane": 151.2, "across the plane": 152.2}, "electronic_permittivity_r2scan": 5.42, "share_of_exact_exchange": 0.185, "orbitals_of_the_edges_r2scan": {"valence": {"O 2p": 0.793, "Lu 4f": 0.026, "Bi 6s": 0.142, "Bi 6p": 0.028}, "conduction": {"O 2s": 0.119, "O 2p": 0.114, "Lu 6s": 0.023, "Lu 5d": 0.183, "Bi 6s": 0.027, "Bi 6p": 0.53}}, "gap_eV": {"r²SCAN": 2.977, "HSE06": 3.662, "dielectric-dependent hybrid": 3.882, "that hybrid with spin–orbit coupling": 3.542}, "structure_before_relaxing_A": {"symbols": ["O", "O", "O", "O", "O", "O", "O", "O", "O", "O", "O", "O", "Al", "Lu", "Lu", "Al", "Bi", "Bi", "Bi", "Bi"], "cell": [[5.617, 0.0, 0.0], [0.0, 5.617, 0.0], [0.0, 0.0, 7.943]], "positions": [[1.263825, 1.544675, -0.198591], [4.072325, 1.263825, 0.198591], [1.544675, 4.353175, -0.198591], [4.353175, 4.072325, 0.198591], [0.280827, 0.0, 1.98575], [2.527673, 2.8085, 1.98575], [1.544675, 1.263825, 4.170091], [4.353175, 1.544675, 3.772909], [1.263825, 4.072325, 4.170091], [4.072325, 4.353175, 3.772909], [-0.280827, 0.0, 5.95725], [3.089327, 2.8085, 5.95725], [0.0, 0.0, 0.0], [2.8085, 2.8085, 0.0], [0.0, 0.0, 3.9715], [2.8085, 2.8085, 3.9715], [2.8085, 0.0, 1.98575], [0.0, 2.8085, 1.98575], [2.8085, 0.0, 5.95725], [0.0, 2.8085, 5.95725]]}, "structure_after_relaxing_A": {"symbols": ["O", "O", "O", "O", "O", "O", "O", "O", "O", "O", "O", "O", "Al", "Lu", "Lu", "Al", "Bi", "Bi", "Bi", "Bi"], "cell": [[5.617, 0.0, 0.0], [0.0, 5.617, 0.0], [0.012819, -0.552163, 8.100407]], "positions": [[0.993776, 1.0789, 7.921004], [4.144606, 1.124373, 0.459128], [1.485212, 3.940464, 7.641279], [4.636043, 3.985937, 0.179403], [0.457834, 0.079614, 1.884998], [2.357075, 2.452804, 2.165205], [1.833953, 0.901355, 4.229607], [4.287303, 1.408045, 3.591076], [1.342516, 3.656792, 4.509332], [3.795866, 4.163482, 3.870801], [5.171985, -0.631777, 6.215409], [3.272744, 2.612033, 5.935202], [-0.0, -0.0, -0.0], [2.8085, 2.8085, 0.0], [0.006409, -0.276081, 4.050204], [2.814909, 2.532419, 4.050204], [2.815485, 0.1714, 2.23999], [-0.000575, 2.361019, 1.810214], [2.814334, -0.723563, 5.860418], [0.013394, 2.703818, 6.290194]]}}], "superlattice": {"thicknesses_A": {"BiAl₀.₅Lu₀.₅O₃": 22.3, "BiScO₃": 26.5}, "atoms_held": [1, 3, 6, 8, 11, 14, 17, 20, 23, 26, 29, 31, 34, 36, 39, 42, 45, 48, 51, 53, 56, 59, 63, 66, 70, 73, 76, 79, 82, 85, 89, 92, 95, 98, 102, 105, 108, 111, 115, 118], "structure_before_relaxing_A": {"symbols": ["O", "O", "O", "O", "O", "O", "O", "O", "O", "O", "O", "O", "O", "O", "O", "O", "O", "O", "O", "O", "O", "O", "O", "O", "O", "O", "O", "O", "O", "O", "O", "O", "O", "Al", "Al", "Al", "Lu", "Lu", "Lu", "Lu", "Lu", "Al", "Al", "Al", "Bi", "Bi", "Bi", "Bi", "Bi", "Bi", "Bi", "Bi", "Bi", "Bi", "Bi", "O", "O", "O", "O", "O", "O", "O", "O", "O", "O", "O", "O", "O", "O", "O", "O", "O", "O", "O", "O", "O", "O", "O", "O", "O", "O", "O", "O", "O", "O", "O", "O", "O", "O", "O", "O", "O", "O", "O", "Sc", "Sc", "Sc", "Sc", "Sc", "Sc", "Sc", "Sc", "Sc", "Sc", "Sc", "Sc", "Sc", "Bi", "Bi", "Bi", "Bi", "Bi", "Bi", "Bi", "Bi", "Bi", "Bi", "Bi", "Bi", "Bi"], "cell": [[5.617, 0.0, 0.0], [0.0, 5.617, 0.0], [0.035252, -1.518448, 48.75722]], "positions": [[1.016209, 0.112615, 48.577817], [0.993776, 1.0789, 7.921004], [1.006595, 0.526737, 16.021411], [4.157425, 0.57221, 8.559535], [4.170244, 0.020047, 16.659942], [1.507645, 2.974179, 48.298092], [1.485212, 3.940464, 7.641279], [1.498031, 3.388301, 15.741686], [4.648862, 3.433774, 8.27981], [4.661681, 2.881611, 16.380217], [0.457834, 0.079614, 1.884998], [0.470653, 5.144451, 9.985405], [0.483472, 4.592288, 18.085812], [2.357075, 2.452804, 2.165205], [2.369894, 1.900641, 10.265612], [2.382713, 1.348478, 18.366019], [1.833953, 0.901355, 4.229607], [1.846772, 0.349192, 12.330014], [1.859591, -0.202971, 20.430421], [4.287303, 1.408045, 3.591076], [4.300122, 0.855882, 11.691483], [4.312941, 0.303719, 19.79189], [1.342516, 3.656792, 4.509332], [1.355335, 3.104629, 12.609739], [1.368154, 2.552466, 20.710146], [3.795866, 4.163482, 3.870801], [3.808685, 3.611319, 11.971208], [3.821504, 3.059156, 20.071615], [5.171985, 4.985223, 6.215409], [5.184804, 4.43306, 14.315816], [3.272744, 2.612033, 5.935202], [3.285563, 2.05987, 14.035609], [3.298382, 1.507707, 22.136016], [0.0, -0.0, -0.0], [0.012819, 5.064837, 8.100407], [0.025638, 4.512674, 16.200814], [2.821319, 2.256337, 8.100407], [2.834138, 1.704174, 16.200814], [0.006409, 5.340919, 4.050204], [0.019228, 4.788756, 12.150611], [0.032047, 4.236593, 20.251018], [2.814909, 2.532419, 4.050204], [2.827728, 1.980256, 12.150611], [2.840547, 1.428093, 20.251018], [2.815485, 0.1714, 2.23999], [2.828304, 5.236237, 10.340397], [2.841123, 4.684074, 18.440804], [5.616425, 2.361019, 1.810214], [0.012244, 1.808856, 9.910621], [0.025063, 1.256693, 18.011028], [2.814334, 4.893437, 5.860418], [2.827153, 4.341274, 13.960825], [0.013394, 2.703818, 6.290194], [0.026213, 2.151655, 14.390601], [0.039032, 1.599492, 22.491008], [1.090763, 0.215019, 23.8583], [1.090763, 0.215019, 32.006331], [1.090763, 0.215019, 40.154362], [3.899263, -0.443415, 24.767954], [3.899263, -0.443415, 32.915985], [3.899263, -0.443415, 41.064016], [3.864011, 1.075033, 0.454827], [1.788241, 3.023519, 23.8583], [1.788241, 3.023519, 32.006331], [1.788241, 3.023519, 40.154362], [4.596741, 2.365085, 24.767954], [4.596741, 2.365085, 32.915985], [4.596741, 2.365085, 41.064016], [4.561489, 3.883533, 0.454827], [0.666254, 4.262385, 26.350135], [0.666254, 4.262385, 34.498166], [0.666254, 4.262385, 42.646197], [2.21275, 1.453885, 26.350135], [2.21275, 1.453885, 34.498166], [2.21275, 1.453885, 42.646197], [1.090763, 0.215019, 28.841969], [1.090763, 0.215019, 36.99], [1.090763, 0.215019, 45.138031], [3.899263, -0.443415, 27.932315], [3.899263, -0.443415, 36.080346], [3.899263, -0.443415, 44.228377], [1.788241, 3.023519, 28.841969], [1.788241, 3.023519, 36.99], [1.788241, 3.023519, 45.138031], [4.596741, 2.365085, 27.932315], [4.596741, 2.365085, 36.080346], [4.596741, 2.365085, 44.228377], [5.02125, 3.934719, 22.276119], [5.02125, 3.934719, 30.42415], [5.02125, 3.934719, 38.572181], [5.02125, 3.934719, 46.720212], [3.474754, 1.126219, 30.42415], [3.474754, 1.126219, 38.572181], [3.474754, 1.126219, 46.720212], [0.035252, 4.098552, 24.313127], [0.035252, 4.098552, 32.461158], [0.035252, 4.098552, 40.609189], [2.843752, 1.290052, 24.313127], [2.843752, 1.290052, 32.461158], [2.843752, 1.290052, 40.609189], [2.8085, 2.8085, 0.0], [0.035252, 4.098552, 28.387142], [0.035252, 4.098552, 36.535173], [0.035252, 4.098552, 44.683204], [2.843752, 1.290052, 28.387142], [2.843752, 1.290052, 36.535173], [2.843752, 1.290052, 44.683204], [2.895327, 3.894896, 26.350135], [2.895327, 3.894896, 34.498166], [2.895327, 3.894896, 42.646197], [5.600677, 1.086396, 26.350135], [5.600677, 1.086396, 34.498166], [5.600677, 1.086396, 42.646197], [2.792177, 4.302208, 22.276119], [2.792177, 4.302208, 30.42415], [2.792177, 4.302208, 38.572181], [2.792177, -1.314792, 46.720212], [0.086827, 1.493708, 30.42415], [0.086827, 1.493708, 38.572181], [0.086827, 1.493708, 46.720212]]}, "structure_after_relaxing_A": {"symbols": ["O", "O", "O", "O", "O", "O", "O", "O", "O", "O", "O", "O", "O", "O", "O", "O", "O", "O", "O", "O", "O", "O", "O", "O", "O", "O", "O", "O", "O", "O", "O", "O", "O", "Al", "Al", "Al", "Lu", "Lu", "Lu", "Lu", "Lu", "Al", "Al", "Al", "Bi", "Bi", "Bi", "Bi", "Bi", "Bi", "Bi", "Bi", "Bi", "Bi", "Bi", "O", "O", "O", "O", "O", "O", "O", "O", "O", "O", "O", "O", "O", "O", "O", "O", "O", "O", "O", "O", "O", "O", "O", "O", "O", "O", "O", "O", "O", "O", "O", "O", "O", "O", "O", "O", "O", "O", "O", "Sc", "Sc", "Sc", "Sc", "Sc", "Sc", "Sc", "Sc", "Sc", "Sc", "Sc", "Sc", "Sc", "Bi", "Bi", "Bi", "Bi", "Bi", "Bi", "Bi", "Bi", "Bi", "Bi", "Bi", "Bi", "Bi"], "cell": [[5.617, 0.0, 0.0], [0.0, 5.617, 0.0], [0.035252, -1.518448, 48.75722]], "positions": [[1.065874, 0.07775, 48.450808], [0.993776, 1.0789, 7.921004], [1.00173, 0.536752, 16.013693], [4.157425, 0.57221, 8.559535], [4.165096, 0.021846, 16.653436], [1.583547, 2.947164, 48.324003], [1.485212, 3.940464, 7.641279], [1.499343, 3.393833, 15.738204], [4.648862, 3.433774, 8.27981], [4.663514, 2.8829, 16.378431], [0.445838, 0.072962, 1.821921], [0.470653, 5.144451, 9.985405], [0.481386, 4.598344, 18.065227], [2.375365, 2.449711, 2.070221], [2.369894, 1.900641, 10.265612], [2.37845, 1.350357, 18.359698], [1.832839, 0.909486, 4.164296], [1.846772, 0.349192, 12.330014], [1.840861, -0.183186, 20.425497], [4.296453, 1.420798, 3.536588], [4.300122, 0.855882, 11.691483], [4.30592, 0.298421, 19.792927], [1.341564, 3.653476, 4.464659], [1.355335, 3.104629, 12.609739], [1.370973, 2.549438, 20.713134], [3.797317, 4.160073, 3.83447], [3.808685, 3.611319, 11.971208], [3.822335, 3.044958, 20.048229], [5.174129, 4.983024, 6.192409], [5.184804, 4.43306, 14.315816], [3.269388, 2.612363, 5.911454], [3.285563, 2.05987, 14.035609], [3.310865, 1.523363, 22.186681], [-0.028672, -0.083254, -0.048196], [0.012819, 5.064837, 8.100407], [0.024231, 4.51803, 16.192499], [2.821319, 2.256337, 8.100407], [2.83365, 1.709894, 16.199249], [0.004121, 5.341608, 4.008502], [0.019228, 4.788756, 12.150611], [0.03373, 4.226301, 20.210263], [2.814787, 2.530427, 3.997445], [2.827728, 1.980256, 12.150611], [2.846021, 1.430223, 20.264014], [2.797657, 0.177731, 2.15992], [2.828304, 5.236237, 10.340397], [2.843958, 4.695009, 18.431676], [5.581781, 2.348766, 1.759911], [0.012244, 1.808856, 9.910621], [0.027612, 1.263212, 18.007341], [2.814539, 4.878456, 5.817927], [2.827153, 4.341274, 13.960825], [0.014573, 2.710856, 6.281609], [0.026213, 2.151655, 14.390601], [0.079405, 1.622879, 22.479447], [1.061176, 0.219557, 24.057998], [1.090763, 0.215019, 32.006331], [1.09411, 0.212759, 40.16192], [3.911377, -0.455195, 24.819234], [3.899263, -0.443415, 32.915985], [3.904462, -0.439872, 41.10511], [4.136951, 1.138314, 0.406479], [1.608837, 2.871299, 23.817916], [1.788241, 3.023519, 32.006331], [1.790544, 3.02262, 40.165663], [4.611499, 2.302973, 24.636604], [4.596741, 2.365085, 32.915985], [4.603178, 2.360635, 41.09294], [4.565902, 3.948384, 0.215013], [0.668433, 4.2591, 26.394819], [0.666254, 4.262385, 34.498166], [0.667107, 4.2526, 42.685514], [2.240503, 1.453438, 26.351669], [2.21275, 1.453885, 34.498166], [2.210376, 1.452666, 42.678662], [1.084409, 0.215142, 28.849781], [1.090763, 0.215019, 36.99], [1.172545, 0.140734, 45.245041], [3.871109, -0.467083, 27.969166], [3.899263, -0.443415, 36.080346], [3.899656, -0.475878, 44.328583], [1.787399, 3.022168, 28.83834], [1.788241, 3.023519, 36.99], [1.819936, 3.02534, 45.159864], [4.56653, 2.383917, 27.907849], [4.596741, 2.365085, 36.080346], [4.616164, 2.342823, 44.291296], [5.168918, 3.922401, 22.344223], [5.019332, 3.938278, 30.435026], [5.02125, 3.934719, 38.572181], [5.096329, 3.932032, 46.827295], [3.478532, 1.121522, 30.427013], [3.474754, 1.126219, 38.572181], [3.39474, 1.102174, 46.771212], [0.039201, 4.122143, 24.36193], [0.035252, 4.098552, 32.461158], [0.037638, 4.101686, 40.63443], [2.824799, 1.205591, 24.291107], [2.843752, 1.290052, 32.461158], [2.842456, 1.287106, 40.626932], [2.821756, 2.874062, 0.017364], [0.026701, 4.087619, 28.409553], [0.035252, 4.098552, 36.535173], [0.050132, 4.094264, 44.756589], [2.854128, 1.290453, 28.3909], [2.843752, 1.290052, 36.535173], [2.829694, 1.272437, 44.730981], [2.903773, 3.882182, 26.414197], [2.895327, 3.894896, 34.498166], [2.889635, 3.890542, 42.704721], [5.651571, 1.059448, 26.296878], [5.600677, 1.086396, 34.498166], [5.590342, 1.098908, 42.678179], [2.85531, 3.819156, 22.053644], [2.794415, 4.30709, 30.424045], [2.792177, 4.302208, 38.572181], [2.758741, -1.312581, 46.7348], [0.094001, 1.484781, 30.430319], [0.086827, 1.493708, 38.572181], [0.025748, 1.510038, 46.876681]]}}, "run_times": ["r²SCAN relaxation of a strained layer in the DFT code, 4 runs (20 atoms): 30 to 80 s each on 16 vCPUs (AMD EPYC, Intel Xeon).", "r²SCAN bands and permittivity of a strained layer in the DFT code, 2 runs (20 atoms): 80 to 388 s each on 16 vCPUs (AMD EPYC, Intel Xeon).", "r²SCAN, HSE06, dielectric-dependent hybrid and spin–orbit levels of a strained layer in the DFT code, 2 runs (20 atoms): 93 to 141 s each on 16 vCPUs (AMD EPYC).", "r²SCAN relaxation of the superlattice (120 atoms): 337 s on 16 vCPUs (Intel Xeon)."]}